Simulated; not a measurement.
{"formula": "TiRh8Sn2", "space_group": "Immm", "property": "plasma frequency and Fermi velocity", "method": {"name": "r²SCAN", "program": "The DFT code and BoltzTraP2 26.3.1", "known_error": "In our tests on 28 metals, its plasma frequencies missed the measured ones by 13% in the median and were mostly too high, most of all in the magnets Fe and FeSn, at 1.7 and 2.6 times the measured."}, "notes": ["BoltzTraP2 interpolated the bands from 1319 irreducible k-points. The sums over the Fermi surface are at 300 K, without spin–orbit coupling. The plasma frequency is Drude's, unscreened. All electrons are taken to have one mean free path λ, which isn't calculated. Correlations that make electrons heavier are left out."], "structure": {"cell": {"a": 3.849, "b": 7.637, "c": 11.718}, "sites": [["Ti", "2a", 0, 0, 0], ["Rh", "4h", 0, 0.2674, 0.5], ["Rh", "4j", 0.5, 0, 0.1659], ["Rh", "8l", 0, 0.2418, 0.1689], ["Sn", "4i", 0, 0, 0.3486]], "relaxed_in": "r²SCAN", "starting_structure": "a calculated one from the Alexandria database"}, "values": {"plasma_frequency_eV": 3.12, "rms_fermi_velocity_1e5_m_per_s": 3.46, "resistivity_times_mean_free_path_1e-16_ohm_m2": 19.5, "lowest_plasma_frequency_eV": 2.54, "highest_plasma_frequency_eV": 3.64, "resistivity_times_mean_free_path_along_best_axis_1e-16_ohm_m2": 15.4, "resistivity_times_mean_free_path_along_worst_axis_1e-16_ohm_m2": 25.2}, "ground_state": {"method": "r²SCAN", "program": "dft", "energy_above_hull_meV_per_atom": 79, "magnetic_order": "none"}, "notes_on_the_results": {"notes": ["The plasma frequency is 3.64 eV along a, 3.09 along c and 2.54 along b, with a root mean square of 3.12. On their own k-mesh, these sums have 0.49 states per eV and atom at the Fermi level.", "The resistivity times λ is 15.4 × 10⁻¹⁶ Ω m² along a, 20.2 along c and 25.2 along b, with a harmonic mean of 19.5."]}, "run_times": {"this_property": ["r²SCAN single point with band energies, 8 runs (11 atoms, 288 k-points): from 12 s (bands at 78 k-points) to 39 s (bands at 659 k-points) on 16 vCPUs, summing to 3.3 min.", "BoltzTraP2, band interpolation and Boltzmann transport, 4 runs (11 atoms): from 4 s (9 bands, 78 irreducible k-points) to 14 s (10 bands, 1,319 irreducible k-points) on 4 vCPUs (AMD EPYC), summing to 30 s.", "Together these used 55 vCPU-minutes."]}}